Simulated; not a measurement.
{"formula": "KSbP2Se6", "space_group": "P2_1", "property": "Mössbauer parameters", "of": {"nucleus": "121Sb"}, "method": {"name": "r²SCAN+rVV10", "program": "dft", "known_error": "In our tests its isomer shifts missed 16 measured ones by 0.5 mm/s on average, and its quadrupole couplings missed 83 measured ones of various elements, three of them Sb's, by 10% in the median."}, "notes": ["The parameters are for atoms at rest. Velocities are for the γ ray of 37.13 keV. The coupling is eQVzz, for the ground level's tabulated quadrupole moment Q of −543 mb (Stone, IAEA, INDC(NDS)-0833, 2021).", "The isomer shift is against InSb, from the density at the nucleus by a straight line that is fitted to the measured shifts of 16 sites. In our tests that line put InSb itself at +0.47 mm/s, and not at zero. How well it ranks similar crystals hasn't been tested.", "Spin–orbit coupling is left out, which can move the gradients at and beside Sb. In our tests it moved some heavy elements' by next to nothing, and Bi's in Bi₂Se₃ by over half.", "The remaining notes are on the crystal's structure and ground state.", "The gap in r²SCAN+rVV10 is typically 20 to 30% too narrow, by our tests."], "structure": {"cell": {"a": 6.887, "b": 7.966, "c": 10.01, "beta": 91.14}, "sites": [["K", "2a", 0.1908, 0, 0.0034], ["Sb", "2a", 0.3165, 0.7153, 0.4862], ["P", "2a", 0.1917, 0.2957, 0.323], ["P", "2a", 0.2985, 0.5069, 0.1932], ["Se", "2a", 0.0795, 0.7034, 0.7617], ["Se", "2a", 0.0854, 0.7039, 0.2268], ["Se", "2a", 0.1547, 0.4146, 0.5245], ["Se", "2a", 0.3346, 0.4134, -0.0036], ["Se", "2a", 0.417, 0.0978, 0.3225], ["Se", "2a", 0.4352, 0.0854, 0.6929]], "relaxed_in": "r²SCAN+rVV10", "starting_structure": "a measured one from the Crystallography Open Database"}, "values": {"sites": {"Sb": {"isomer_shift_mm_per_s": -6.34, "quadrupole_coupling_mm_per_s": 5.59, "Vzz_1e21_V_per_m2": -12.7, "asymmetry": 0.21, "Vzz_axis": "at 46° to its shortest bond (to Se)"}}}, "ground_state": {"method": "r²SCAN+rVV10", "program": "dft", "energy_above_hull_meV_per_atom": 0, "magnetic_order": "none"}, "notes_on_the_results": {"notes": ["By Löwdin's projections, Sb's valence shell holds 1.91 s and 2.42 p electrons, of which the p orbital along the axis of Vzz holds 0.89 electrons, and the two across it 0.77 each on average. These counts move charge from anions to cations, so they compare only between sites with like neighbours, and to about 0.03 electron. In our tests an imbalance of under 0.2 electron followed the gradient poorly. In a few test crystals an s electron was worth about −19 mm/s of shift, and a p electron +1."]}, "run_times": {"this_property": ["r²SCAN+rVV10 single point with electric field gradients (20 atoms, 72 k-points): 32 s on 16 vCPUs (AMD EPYC).", "r²SCAN+rVV10 single point (20 atoms, 72 k-points): 63 s on 16 vCPUs (AMD EPYC).", "Together these used 25 vCPU-minutes."]}}